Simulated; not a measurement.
{"formula": "Cu3Ni3S8", "space_group": "R-3m", "property": "relaxed structure and formation energy", "method": {"name": "r²SCAN", "program": "dft", "known_error": "On magnetic metals in our tests, it missed measured formation enthalpies by 0.08 eV per atom and volumes by 2% on average. Its competing phases and elements may have used any of our builds. Put on one zero, their energies agreed within 0.13 meV per atom in nine of ten, but about one magnetic run in fifty ended in another state."}, "notes": ["A learned potential took the relaxation's first steps, and DFT finished it. No distortion of lower symmetry was looked for, except any that an order of spins or orbitals brings, so the crystal may be unstable against one.", "The hull is built from a list of measured and predicted phases of these elements, in the same method. Most of those were relaxed by a learned potential and then loosely by DFT, which in a few left the potential's cell as it was.", "In our tests the cohesive energies of 22 transition metals missed by 0.4 eV per atom on average, and a compound carries its elements' errors in proportion.", "The states at the Fermi level are averaged over about 0.1 eV.", "A label such as Cu1 counts that element's sites, in the structure's order.", "The formation energy is relative to fcc Cu, ferromagnetic fcc Ni and orthorhombic S₈.", "Our list of phases has no other structure of this formula, so none was compared.", "Without a U, r²SCAN can turn an insulating sulfide or selenide with moments into a metal, as r²SCAN did GaV₄S₈ in our tests, though most such metals had no gap in HSE06 either."], "caution": "Some of these results are doubtful; see the notes after them.", "structure": {"cell": {"a": 6.779, "c": 16.611}, "sites": [["Cu", "3a", 0, 0, 0], ["Cu", "6c", 0, 0, 0.3767], ["Ni", "9d", 0.5, 0, 0.5], ["S", "6c", 0, 0, 0.2398], ["S", "18h", 0.1544, 0.8456, 0.0898]], "relaxed_in": "r²SCAN", "before_relaxation": {"source": "a calculated one from the Alexandria database", "space_group": "R-3m", "cell": {"a": 6.821, "c": 16.674}, "sites": [["Cu", "3a", 0, 0, 0], ["Cu", "6c", 0, 0, 0.3769], ["Ni", "9d", 0.5, 0, 0.5], ["S", "6c", 0, 0, 0.239], ["S", "18h", 0.1536, 0.8464, 0.0903]]}}, "values": {"formation_energy_eV_per_atom": -0.344, "energy_above_hull_meV_per_atom": 47, "cohesive_energy_eV_per_atom": 3.86, "band_gap_eV": 0.0, "states_at_fermi_level_per_eV_per_atom": 0.53, "unenhanced_sommerfeld_coefficient_mJ_per_K2_per_mol_of_atoms": 1.24, "density_g_per_cm3": 4.7, "volume_Å3_per_atom": 15.74, "magnetic_order": "ferromagnetic", "kind_of_order_is_decided_in_this_method": true, "net_moment_μB_per_formula_unit": 1.56, "dimensions_of_bonding": 3, "is_polar": false, "nearest_neighbours_Å": {"Cu–S": 2.24, "Ni–S": 2.28}, "neighbours": {"Cu1": "6 S at 2.35 Å [CuS₆ octahedron, angles 84 to 96°]", "Cu2": "4 S (3 at 2.24 and 1 at 2.27 Å) [CuS₄ tetrahedron]", "Ni": "6 S (4 at 2.28 and 2 at 2.30 Å) [NiS₆ octahedron, angles 85 to 95°]", "S1": "1 Cu at 2.27 Å and 3 Ni at 2.30 Å", "S2": "2 Cu at 2.24 and 2.35 Å and 2 Ni at 2.28 Å"}, "shortest_distances_of_other_pairs_Å": {"Ni–Ni": 3.39, "Cu–Ni": 3.39, "Cu–Cu": 3.98}, "lowest_mixture_of_other_formulas": [{"formula": "CuNi2S4", "space_group": "Fd-3m", "share_of_atoms": 0.5, "formation_energy_eV_per_atom": -0.431, "structure_is_by_analogy": true}, {"formula": "CuS", "space_group": "R-3m", "share_of_atoms": 0.286, "formation_energy_eV_per_atom": -0.293, "structure_is_from": "our own calculations"}, {"formula": "NiS2", "space_group": "Pa-3", "share_of_atoms": 0.214, "formation_energy_eV_per_atom": -0.429, "structure_is_from": "the Materials Project"}], "energy_above_that_mixture_meV_per_atom": 47}, "notes_on_the_results": {"notes": ["Through its 6 S, Cu1 shares edges with 6 Ni, and corners with 6 Cu (Cu–S–Cu 120°). Through its 4 S, Cu2 shares corners with 3 Cu (Cu–S–Cu 120°) and 9 Ni. Through its 6 S, Ni shares edges with 2 Cu and 4 Ni, and corners with 6 Cu.", "The CuS in the mixture lies 8 meV per atom below a measured form, which is in space group P6_3/mmc (COD 9009723).", "The relaxed crystal is itself among the listed phases, one from Alexandria.", "DFT often gives a metal weak moments that the real one lacks, so this one's may not be real."]}, "run_times": {"relaxation_and_ground_state": ["The learned potential PET-OMat, first guess at the structure, which DFT may not use (14 atoms): 12 s on 4 vCPUs (AMD EPYC).", "r²SCAN single point, 3 runs (14 atoms): from 10 s (196 k-points, light settings) to 23 s (196 k-points, spin-polarised, light settings) on 4 vCPUs (AMD EPYC), summing to 45 s.", "r²SCAN single point, 7 runs (spin-polarised): from 8 s (14 atoms, 6×6×6 k-mesh, light settings) to 1.9 min (28 atoms, 108 k-points, light settings) on 16 vCPUs (AMD EPYC), summing to 5.5 min.", "r²SCAN relaxation, 2 runs (spin-polarised): 21 s (14 atoms, 6×6×6 k-mesh, 6 steps) and 95 s (28 atoms, 98 k-points, 5 steps) on 16 vCPUs (AMD EPYC).", "r²SCAN single point, 3 runs (28 atoms, spin-polarised): from 35 s (98 k-points, light settings) to 95 s (108 k-points, light settings) on 16 vCPUs (AMD EPYC), summing to 3.5 min.", "r²SCAN single point with band energies (14 atoms, 8×8×8 k-mesh, bands at 111 k-points, spin-polarised): 29 s on 16 vCPUs (AMD EPYC).", "Together these used 3.1 vCPU-hours."]}}